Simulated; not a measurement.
{"material": "amorphous SiO₂/largely crystalline HfO₂ with an oxide layer of 50% Gd and 50% Ho", "family": "dipole layers between amorphous silica and largely crystalline hafnia", "design": {"dopant": "Ho", "codopant": "Gd", "share": 50}, "added_cations_1e14_per_cm2": {"Gd": 3.63, "Ho": 3.63}, "method": "Learned potentials made this structure. NEP89 quenched the two films, and PET-MAD relaxed them, and then, with every mass set to 25 u, melted the middle of the stack at 5000 K, held it at 3200 K for 4.5 ps, cooled it to 1400 K in 9 ps and then to 100 K, and relaxed it. r²SCAN in VASP at 420 eV (PAW, Γ point, dipole correction) then relaxed it for up to 12 steps, towards 0.12 eV/Å. Atoms tagged 0 stayed where the potentials put them, and those tagged 2 moved as one body. A threshold shift is the vacuum step of a blank, which is the same stack with a layer of HfO₂, less this stack's. The learned potential is poor for open 4f shells, so it melted Y in place of Gd, and only the DFT relaxation tells the two apart. There Gd is trivalent, with its 4f electrons held in the core, so their levels are left out of the gap. The learned potential is poor for open 4f shells, so it melted Y in place of Ho, and only the DFT relaxation tells the two apart. There Ho is trivalent, with its 4f electrons held in the core, so their levels are left out of the gap. Our DFT code has no PAW file of Eu, Gd or Yb with 4f in the core, so VASP calculated these cells. The undoped ones are our DFT code's.", "check_against_measurements": "This method missed its check: for six elements, differences between mean shifts were 0.32 V off, where 0.25 was allowed and predicting no change gives 0.44. That supports a large change's direction, and not its size. The other quantities are unchecked. Measured with Gd alone, in other stacks: about −0.35 V from a cap of unknown dose, though +0.11 V without the gate's silicon overlayer (Caraveo-Frescas et al., Applied Physics Letters, 2012). No measured shift was compared for Ho.", "limits": "There is no silicon channel, gate metal or fixed charge, and the layer was put at the interface by hand. The potentials have no explicit long-range electrostatics. PET-MAD's energies favour large dipoles more than r²SCAN's do, so it probably exaggerates differences between layers. The slab's free faces can set its gap. The melt's height is fixed by an assumed volume for each oxide, which the added thickness mostly repeats.", "note": "This is one small glass. Its step scatters from glass to glass by 0.6 to 1.2 V, depending on the layer, so only the mean of many is a prediction. A state's shares are of its weight inside VASP's PAW spheres, and another division would give other shares.", "caution": "Some of these results are doubtful; see the notes after them.", "zero_of_the_shifts": "The blank only adds HfO₂ to HfO₂, which should shift nothing, yet its vacuum step lies 0.26 ± 0.05 V from that of the stack with no layer, for an unknown cause. So the zero of these shifts is unsure by about that much, and those from the blank were mostly more negative than the measured ones.", "threshold_shift_of_all_cells_V": {"mean": -0.358, "standard_error": 0.07, "cells": 127, "mean_from_the_stack_with_no_layer": -0.099}, "r2SCAN": {"vacuum_step_hafnia_less_silica_eV": -2.162, "slab_gap_eV": 4.067, "highest_filled_state_shares": {"O": 0.94, "Si": 0.01, "Hf": 0.0, "Ho": 0.01, "Gd": 0.05}, "lowest_empty_state_shares": {"O": 0.14, "Si": 0.0, "Hf": 0.85, "Ho": 0.0, "Gd": 0.0}, "threshold_shift_V": 0.267, "largest_force_left_eV_per_angstrom": 0.473, "dopants": {"Gd": {"effective_coordination_number": 4.83, "oxygen_bond_angstrom": 2.255, "share_of_its_oxygens_on_Si": 0.65, "share_of_its_oxygens_on_Hf": 0.4}, "Ho": {"effective_coordination_number": 5.72, "oxygen_bond_angstrom": 2.274, "share_of_its_oxygens_on_Si": 0.48, "share_of_its_oxygens_on_Hf": 0.57}}, "Si_O_Si_bridges": 39, "oxygens_on_one_Si": 18, "O_O_bonds": 0}, "structure_from_the_learned_potentials": {"cell_angstrom": [10.5, 10.5, 29.0], "elements": "O O O O Si Si O Si Si Si Si O O Si O O O O Si O O O Si O O O Si Si O Si Si Si Si O O O O Si O O O Si O Si O O O O Si O O O O O O Si Si O Si O O O O O Si O O O O Si O O Hf O O O O O O O O O O O O O O Hf O Hf O Hf O O Hf O O O O O Hf Hf O Hf O O O O O Hf O Hf Hf Hf O Hf O Hf O Hf O O O O O O Hf Hf Hf O Hf O O O Hf Hf Hf O O O O Hf Hf O Ho O O Ho O O O Gd Ho Gd O Ho O Gd O O O O O Gd", "tags": "11100110101111110100100100100100010101110111101110000011010011101010010111211112112221122211221212112121222222211222121212121112221211212112111211111111111111111111", "positions_angstrom": [[10.25, 0.927, 11.229], [2.365, 6.892, 12.936], [1.722, 3.086, 10.235], [1.158, 9.436, 7.181], [10.282, 9.322, 7.987], [5.293, 4.924, 12.235], [2.481, 1.696, 13.834], [3.871, 9.848, 6.495], [9.671, 3.343, 13.498], [7.702, 5.45, 6.446], [4.087, 0.105, 9.393], [3.709, 7.049, 10.46], [1.397, 5.701, 10.894], [9.622, 9.075, 13.719], [2.18, 4.204, 14.883], [8.455, 2.657, 12.727], [6.388, 6.367, 6.247], [10.436, 9.556, 15.056], [8.786, 3.986, 8.839], [4.925, 8.612, 6.325], [10.227, 4.564, 9.209], [4.45, 1.598, 8.816], [5.206, 7.167, 7.008], [8.167, 9.676, 10.591], [5.641, 7.363, 8.573], [8.546, 9.056, 5.407], [4.12, 7.876, 16.93], [4.771, 2.083, 7.303], [7.656, 3.997, 5.712], [1.25, 4.508, 9.759], [1.164, 9.407, 5.569], [3.706, 4.853, 7.903], [9.131, 0.048, 5.81], [4.815, 4.987, 9.109], [3.899, 6.18, 6.967], [8.054, 3.544, 10.213], [9.299, 10.493, 7.439], [7.405, 2.762, 11.458], [6.183, 9.569, 12.313], [5.496, 5.223, 13.85], [9.624, 7.906, 7.526], [9.754, 9.959, 10.888], [3.716, 4.884, 11.922], [6.645, 9.66, 13.872], [5.544, 9.945, 9.819], [0.422, 7.996, 5.161], [3.088, 0.212, 10.617], [5.967, 6.08, 11.219], [5.095, 6.439, 9.823], [3.931, 3.467, 7.071], [6.352, 2.299, 7.171], [4.395, 0.877, 6.26], [0.125, 0.099, 5.103], [2.744, 9.601, 5.31], [9.374, 7.461, 14.061], [1.692, 2.634, 14.861], [9.46, 7.758, 5.891], [10.202, 9.062, 12.219], [7.792, 2.586, 6.517], [8.871, 6.288, 5.67], [6.112, 3.572, 11.985], [6.87, 1.329, 11.067], [9.082, 4.642, 14.331], [8.246, 1.367, 5.528], [6.677, 10.234, 10.927], [8.867, 2.793, 7.728], [10.457, 2.475, 14.769], [2.251, 5.004, 8.602], [7.91, 5.144, 8.052], [2.792, 6.228, 11.543], [3.472, 9.816, 8.083], [0.009, 9.362, 9.574], [1.788, 2.475, 18.396], [5.567, 9.503, 19.845], [1.396, 9.547, 23.894], [8.204, 4.324, 18.295], [8.081, 9.575, 16.618], [5.646, 4.598, 17.841], [5.565, 2.59, 19.529], [6.639, 6.049, 23.897], [3.048, 9.535, 20.259], [8.14, 1.015, 18.295], [1.711, 7.797, 22.077], [9.454, 9.552, 23.844], [9.45, 6.056, 23.851], [8.424, 2.572, 20.325], [0.414, 2.511, 19.919], [5.491, 0.799, 23.465], [4.241, 4.306, 21.884], [8.083, 6.052, 22.375], [5.616, 6.101, 19.923], [4.412, 7.778, 19.848], [4.241, 0.799, 21.879], [6.967, 4.301, 22.081], [7.038, 6.035, 18.496], [6.966, 0.8, 22.081], [3.106, 6.046, 20.141], [4.197, 6.059, 23.842], [8.294, 6.015, 20.234], [2.982, 4.159, 18.084], [5.495, 4.301, 23.469], [4.485, 0.808, 19.704], [6.965, 7.801, 22.083], [4.352, 4.342, 19.65], [1.714, 0.799, 22.077], [9.493, 0.801, 21.891], [9.453, 2.55, 23.846], [6.64, 9.551, 23.897], [1.712, 4.303, 22.071], [2.829, 9.548, 22.361], [4.198, 9.552, 23.834], [9.565, 0.892, 19.799], [1.666, 9.623, 18.701], [0.248, 0.799, 23.472], [9.492, 4.303, 21.892], [5.491, 7.8, 23.469], [8.222, 7.748, 18.39], [0.249, 4.3, 23.472], [8.303, 9.624, 20.135], [0.246, 7.798, 23.475], [0.324, 9.563, 20.13], [1.395, 6.046, 23.895], [0.43, 8.097, 18.024], [1.396, 2.553, 23.888], [5.652, 0.62, 17.853], [3.1, 2.569, 20.147], [6.568, 2.566, 17.673], [2.832, 6.051, 22.364], [8.081, 9.551, 22.373], [4.198, 2.552, 23.833], [9.645, 4.191, 19.796], [6.64, 2.55, 23.893], [5.549, 7.75, 17.802], [2.989, 0.723, 18.312], [8.083, 2.55, 22.371], [9.701, 7.754, 19.814], [2.83, 2.552, 22.359], [7.894, 6.011, 16.353], [5.195, 2.642, 16.224], [9.494, 7.798, 21.891], [0.248, 5.993, 19.634], [9.252, 4.422, 16.459], [7.112, 9.689, 18.385], [4.24, 7.799, 21.881], [4.148, 0.746, 15.767], [8.16, 2.715, 16.26], [8.286, 10.031, 13.819], [0.822, 5.804, 13.871], [3.59, 6.464, 16.376], [0.229, 5.974, 16.137], [0.437, 3.878, 12.719], [9.304, 0.775, 16.191], [1.658, 6.001, 17.932], [1.776, 1.559, 11.594], [0.236, 3.907, 17.824], [9.434, 7.866, 16.392], [3.842, 9.172, 16.099], [4.269, 4.523, 15.75], [3.056, 8.002, 18.257], [6.541, 8.172, 14.495], [0.343, 0.668, 18.031], [2.069, 2.065, 16.334], [5.868, 0.308, 14.643], [7.386, 6.327, 14.192]]}, "structure_after_r2SCAN": {"cell_angstrom": [10.5, 10.5, 29.0], "elements": "O O O O Si Si O Si Si Si Si O O Si O O O O Si O O O Si O O O Si Si O Si Si Si Si O O O O Si O O O Si O Si O O O O Si O O O O O O Si Si O Si O O O O O Si O O O O Si O O Hf O O O O O O O O O O O O O O Hf O Hf O Hf O O Hf O O O O O Hf Hf O Hf O O O O O Hf O Hf Hf Hf O Hf O Hf O Hf O O O O O O Hf Hf Hf O Hf O O O Hf Hf Hf O O O O Hf Hf O Ho O O Ho O O O Gd Ho Gd O Ho O Gd O O O O O Gd", "tags": "11100110101111110100100100100100010101110111101110000011010011101010010111211112112221122211221212112121222222211222121212121112221211212112111211111111111111111111", "positions_angstrom": [[10.083, 1.138, 10.902], [2.193, 7.064, 12.871], [1.76, 3.262, 10.449], [1.158, 9.436, 7.181], [10.282, 9.322, 7.987], [5.1, 4.911, 12.126], [2.249, 1.906, 13.731], [3.871, 9.848, 6.495], [9.332, 3.613, 13.28], [7.702, 5.45, 6.446], [4.081, 0.102, 9.365], [3.697, 7.169, 10.451], [1.319, 5.925, 10.762], [9.459, 9.317, 13.591], [1.783, 4.417, 14.64], [8.18, 2.74, 12.617], [6.388, 6.367, 6.247], [10.134, 9.703, 15.018], [8.786, 3.986, 8.839], [4.925, 8.612, 6.325], [10.216, 4.535, 9.249], [4.45, 1.598, 8.816], [5.206, 7.167, 7.008], [8.127, 9.704, 10.517], [5.641, 7.363, 8.573], [8.546, 9.056, 5.407], [3.568, 8.123, 16.623], [4.771, 2.083, 7.303], [7.656, 3.997, 5.712], [1.236, 4.602, 9.784], [1.164, 9.407, 5.569], [3.706, 4.853, 7.903], [9.131, 0.048, 5.81], [4.78, 5.022, 9.146], [3.899, 6.18, 6.967], [7.92, 3.563, 10.137], [9.299, 10.493, 7.439], [7.184, 2.777, 11.323], [6.137, 9.48, 12.193], [5.308, 5.238, 13.72], [9.624, 7.906, 7.526], [9.679, 10.121, 10.752], [3.53, 5.013, 11.853], [6.472, 9.816, 13.764], [5.52, 9.886, 9.716], [0.422, 7.996, 5.161], [3.092, 0.204, 10.598], [5.9, 6.125, 11.251], [5.049, 6.494, 9.816], [3.931, 3.467, 7.071], [6.352, 2.299, 7.171], [4.395, 0.877, 6.26], [0.125, 0.099, 5.103], [2.744, 9.601, 5.31], [9.138, 7.695, 13.756], [1.334, 2.85, 14.68], [9.46, 7.758, 5.891], [10.197, 9.458, 12.187], [7.792, 2.586, 6.517], [8.871, 6.288, 5.67], [5.822, 3.538, 11.776], [6.717, 1.307, 10.993], [8.632, 4.838, 14.137], [8.246, 1.367, 5.528], [6.619, 10.212, 10.827], [8.867, 2.793, 7.728], [10.157, 2.689, 14.438], [2.251, 5.004, 8.602], [7.91, 5.144, 8.052], [2.678, 6.405, 11.494], [3.472, 9.816, 8.083], [0.007, 9.368, 9.575], [1.254, 2.725, 18.16], [4.99, 9.735, 19.544], [0.809, 9.796, 23.576], [7.666, 4.582, 18.029], [7.642, 9.856, 16.414], [5.132, 4.813, 17.568], [4.991, 2.82, 19.235], [6.052, 6.297, 23.578], [2.462, 9.734, 19.974], [7.582, 1.267, 18.032], [1.124, 8.045, 21.759], [8.867, 9.8, 23.526], [8.863, 6.305, 23.533], [7.85, 2.824, 20.019], [-0.155, 2.745, 19.663], [4.904, 1.048, 23.147], [3.654, 4.555, 21.566], [7.496, 6.301, 22.057], [5.041, 6.347, 19.611], [3.831, 8.02, 19.537], [3.654, 1.048, 21.561], [6.379, 4.55, 21.763], [6.487, 6.273, 18.206], [6.378, 1.049, 21.762], [2.534, 6.312, 19.824], [3.61, 6.308, 23.524], [7.715, 6.273, 19.943], [2.445, 4.406, 17.847], [4.908, 4.549, 23.15], [3.927, 1.039, 19.407], [6.378, 8.049, 21.765], [3.809, 4.582, 19.362], [1.127, 1.048, 21.759], [8.906, 1.049, 21.572], [8.866, 2.799, 23.528], [6.053, 9.799, 23.579], [1.124, 4.552, 21.753], [2.242, 9.797, 22.043], [3.611, 9.8, 23.516], [9.006, 1.142, 19.514], [1.084, 9.856, 18.436], [-0.339, 1.047, 23.154], [8.905, 4.552, 21.574], [4.903, 8.049, 23.151], [7.64, 7.986, 18.107], [-0.338, 4.548, 23.154], [7.724, 9.868, 19.835], [-0.341, 8.046, 23.157], [-0.264, 9.809, 19.856], [0.808, 6.294, 23.577], [-0.155, 8.323, 17.779], [0.808, 2.801, 23.57], [5.118, 0.852, 17.576], [2.547, 2.823, 19.877], [6.08, 2.787, 17.424], [2.244, 6.299, 22.045], [7.494, 9.799, 22.055], [3.611, 2.8, 23.515], [9.101, 4.425, 19.507], [6.052, 2.799, 23.574], [4.986, 7.972, 17.511], [2.417, 0.942, 18.103], [7.496, 2.799, 22.053], [9.13, 7.988, 19.513], [2.243, 2.8, 22.041], [7.419, 6.245, 16.062], [4.76, 2.837, 15.954], [8.906, 8.046, 21.573], [-0.336, 6.229, 19.345], [8.737, 4.701, 16.218], [6.562, 9.933, 18.098], [3.653, 8.047, 21.563], [3.804, 0.954, 15.394], [7.69, 2.963, 16.022], [8.1, 10.268, 13.68], [0.523, 6.086, 13.711], [3.013, 6.711, 16.092], [-0.264, 6.204, 15.908], [-0.035, 4.37, 12.48], [8.887, 1.038, 15.926], [1.116, 6.233, 17.679], [1.67, 1.486, 11.491], [-0.286, 4.145, 17.588], [8.843, 8.064, 16.138], [3.435, 9.41, 15.74], [3.885, 4.784, 15.497], [2.498, 8.3, 17.928], [6.449, 8.373, 14.501], [-0.199, 0.923, 17.798], [1.59, 2.286, 16.159], [5.577, 0.477, 14.371], [7.101, 6.572, 13.664]]}, "notes_on_the_results": {"known_limit": "Where our DFT code holds a lanthanide's 4f shell in the core, it uses pslibrary's PAW files with an added f projector. That projector was set by agreement with VASP, so a repeat in VASP isn't wholly independent. "}, "run_times": ["melt and quench of 2 cells with the learned potential PET-MAD, 64 runs (164 atoms): 2,110 to 5,670 s each on 4 vCPUs (AMD EPYC, Intel Xeon).", "r²SCAN relaxation in VASP, 128 runs (164 atoms): 1,532 to 10,243 s each on 16 vCPUs (AMD EPYC, Intel Xeon).", "HSE06 single point in VASP, 4 runs (164 atoms): 1,679 to 2,540 s each on 16 vCPUs (AMD EPYC, Intel Xeon)."]}